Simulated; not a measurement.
{"material": "monolayer WSe₂ on Ga(010)", "family": "contacts to monolayer semiconductors", "design": {"channel": "WSe2", "contact": "Ga", "face": null}, "system": "monolayer WSe₂ on Ga(010)", "channel": "WSe₂", "contact": "Ga", "contact_structure": "α-gallium", "contact_face": "(010)", "method": "One unstrained sheet on a slab of the contact, relaxed in r²SCAN+rVV10 by our DFT code, with 0.1 eV of Gaussian smearing, from a structure that the learned potential PET-MAD had chosen and relaxed. The Fermi level and the electrostatic potential are from r²SCAN+rVV10 single points in our DFT code. The work of separation is from r²SCAN+rVV10 single points on the whole and its two parts, in our DFT code. The free sheet's HSE06 band edges, from our DFT code, with corrections for spin–orbit coupling and the k-mesh from r²SCAN+rVV10 in VASP 6.6.1 (our patched build), are placed by the electrostatic potential at the sheet's innermost atoms. The values are the cells' weighted mean. The contact's top face has distorted and its underside hasn't, so the change in the vacuum level is counted from that top face, with the sheet removed and the contact's atoms left in place. That face's work function is from a single point on each bare slab, in r²SCAN+rVV10 in our DFT code, and wasn't checked against experiment.", "check_against_measurements": {"summary": "Against published spectra of 18 monolayers on clean conductors (such as those of Bruix et al.), hole barriers were 0.20 eV off (root mean square, and 0.64 at worst), and the change from one channel to another 0.13 eV off, while three monolayer transistors' electron barriers (Xing et al. and Liu et al.) were 0.16 to 0.63 eV under the calculated ones. The change from one contact to another is much less sure: in those spectra it was 0.23 eV off, no better than predicting no change (0.20), and in devices, mostly of thicker flakes that were calculated as one sheet, it was 0.34 eV off against 0.42, a gain that rests on one laboratory's series, with only 5 of 14 large calculated changes measured at half their size or more. One more measured contact gave no result, as its relaxation didn't settle. A later comparison, with one spectrum each of MoSSe, WSSe, PtTe₂, phosphorene, arsenene and PbI₂ (such as that of Sakano et al.), was worse: their hole barriers were 0.38 eV off (0.73 for phosphorene), and a change of channel 0.41 eV, against 0.73 for predicting none. Beyond those, only the dichalcogenides of Mo and W, PtSe₂, InSe and GaSe were compared. The other properties, the metallic compounds and most of the other contacts weren't.", "properties": {"electron barrier": {"bar": "missed, with an error of 0.23 eV in a change of contact in spectra, against 0.20 for predicting no change, though it met the bar in devices and, over all the spectra, for a change of channel", "least_change_taken_as_resolved": "0.45 eV"}, "hole barrier": {"bar": "missed, with an error of 0.23 eV in a change of contact in spectra, against 0.20 for predicting no change, though it met the bar in devices and, over all the spectra, for a change of channel", "least_change_taken_as_resolved": "0.45 eV"}}, "failed": {"a barrier's change between two contacts, against spectra": "an error in a change of 0.23 eV, against a bar of 0.40 and 0.20 for predicting no change, though it beat that against devices"}}, "limits": "This is an ideal, clean and static contact to an undoped sheet, unlike a metal that is evaporated straight onto one. The free sheet's edges are moved rigidly, which leaves out the contact's screening of the gap and the mixing of their states. Barriers read from transistors can be far lower. Only pure Fe, Co and Ni have spin, and no charge density wave is looked for, though a contact's free top layer can relax into one. The sheet can shift one thin slab's work function by up to about 0.3 eV.", "definitions": "The electron barrier is the sheet's conduction edge less the Fermi level, and the hole barrier the Fermi level less its valence edge. The spacing is between the two facing planes of atoms. The work of separation parts the two without letting either relax.", "free_sheet": {"structure": "2H", "lattice_A": [3.299, 3.299], "ionisation_energy_eV": 5.229, "electron_affinity_eV": 3.48}, "values": {"electron_barrier_eV": 0.817, "hole_barrier_eV": 0.932, "work_function_of_slab_underside_eV": 4.723, "work_function_of_bare_top_face_eV": 4.615, "vacuum_level_change_on_adding_sheet_eV": -0.292, "rigid_work_of_separation_J_per_m2": 0.418, "spacing_between_outer_planes_A": 2.997}, "cells": [{"contact_thickness": "6 planes", "contact_strains": [0.0251, -0.0158], "area_A2": 141.36, "weight": 0.5, "values": {"electron_barrier_eV": 0.791, "hole_barrier_eV": 0.958, "work_function_of_slab_underside_eV": 4.672, "work_function_of_bare_top_face_eV": 4.57, "vacuum_level_change_on_adding_sheet_eV": -0.282, "rigid_work_of_separation_J_per_m2": 0.432, "spacing_between_outer_planes_A": 2.978}, "largest_force_eV_per_A": 0.023, "structure_from_learned_potential": {"cell_A": [[-4.948, -8.57, 0.0], [11.546, -8.57, 0.0], [0.0, 0.0, 29.762]], "symbols": ["W", "Se", "Se", "W", "Se", "Se", "W", "Se", "Se", "W", "Se", "Se", "W", "Se", "Se", "W", "Se", "Se", "W", "Se", "Se", "W", "Se", "Se", "W", "Se", "Se", "W", "Se", "Se", "W", "Se", "Se", "W", "Se", "Se", "W", "Se", "Se", "W", "Se", "Se", "W", "Se", "Se", "Ga", "Ga", "Ga", "Ga", "Ga", "Ga", "Ga", "Ga", "Ga", "Ga", "Ga", "Ga", "Ga", "Ga", "Ga", "Ga", "Ga", "Ga", "Ga", "Ga", "Ga", "Ga", "Ga", "Ga", "Ga", "Ga", "Ga", "Ga", "Ga", "Ga", "Ga", "Ga", "Ga", "Ga", "Ga", "Ga", "Ga", "Ga", "Ga", "Ga", "Ga", "Ga", "Ga", "Ga", "Ga", "Ga", "Ga", "Ga", "Ga", "Ga", "Ga", "Ga", "Ga", "Ga", "Ga", "Ga", "Ga", "Ga", "Ga", "Ga", "Ga", "Ga", "Ga", "Ga", "Ga", "Ga", "Ga", "Ga", "Ga", "Ga", "Ga", "Ga", "Ga", "Ga", "Ga", "Ga", "Ga", "Ga", "Ga", "Ga", "Ga", "Ga", "Ga", "Ga"], "positions_A": [[1.31, -12.761, 21.091], [1.311, -10.849, 22.754], [1.318, -10.853, 19.445], [-0.34, -9.894, 21.082], [-0.339, -7.99, 22.753], [-0.326, -7.993, 19.425], [-1.979, -7.034, 21.079], [-1.992, -5.13, 22.743], [-1.98, -5.136, 19.41], [6.257, -15.609, 21.075], [6.26, -13.704, 22.739], [6.257, -13.705, 19.415], [4.604, -12.752, 21.075], [4.613, -10.854, 22.749], [4.606, -10.845, 19.411], [2.965, -9.892, 21.09], [2.96, -7.991, 22.762], [2.962, -7.988, 19.432], [1.313, -7.037, 21.09], [1.308, -5.128, 22.752], [1.317, -5.132, 19.434], [-0.342, -4.179, 21.079], [-0.34, -2.274, 22.738], [-0.334, -2.281, 19.408], [7.909, -12.751, 21.069], [7.913, -10.851, 22.739], [7.907, -10.843, 19.411], [6.256, -9.901, 21.08], [6.264, -7.997, 22.753], [6.257, -7.989, 19.442], [4.606, -7.038, 21.096], [4.608, -5.133, 22.761], [4.611, -5.138, 19.428], [2.965, -4.177, 21.087], [2.957, -2.272, 22.748], [2.968, -2.281, 19.408], [1.313, -1.325, 21.071], [1.312, 0.582, 22.741], [1.317, 0.583, 19.429], [9.56, -9.894, 21.068], [9.562, -7.995, 22.742], [9.558, -7.986, 19.413], [7.911, -7.035, 21.084], [7.914, -5.135, 22.752], [7.901, -5.135, 19.412], [0.072, -0.048, 16.515], [2.696, -3.85, 15.57], [5.161, -7.371, 16.54], [7.791, -11.069, 16.091], [-1.138, -6.18, 16.289], [1.387, -9.775, 16.488], [4.105, -13.642, 15.556], [-2.114, -8.591, 16.349], [0.355, -12.301, 16.26], [7.958, -7.32, 16.423], [-1.042, -2.288, 15.65], [1.589, -6.141, 16.465], [4.014, -9.671, 15.976], [6.716, -13.48, 16.2], [5.522, -15.549, 14.67], [1.428, -1.72, 14.756], [4.016, -5.797, 14.658], [6.424, -9.034, 14.821], [9.044, -12.987, 14.756], [0.112, -7.906, 14.756], [2.588, -11.626, 14.795], [-3.445, -6.865, 14.821], [-0.781, -10.346, 14.795], [6.573, -5.626, 14.801], [9.014, -9.049, 14.686], [0.21, -4.388, 14.788], [2.659, -7.926, 14.694], [5.424, -11.524, 14.75], [-3.063, -7.346, 12.364], [-0.471, -11.019, 12.364], [7.069, -6.122, 12.364], [9.661, -9.795, 12.364], [0.707, -4.897, 12.364], [3.299, -8.57, 12.364], [5.891, -12.244, 12.364], [-0.323, -7.333, 12.364], [2.269, -11.006, 12.364], [4.86, -14.679, 12.364], [0.855, -1.211, 12.364], [3.447, -4.884, 12.364], [6.039, -8.558, 12.364], [8.63, -12.231, 12.364], [7.187, -14.08, 10.92], [-1.767, -9.183, 10.92], [0.825, -12.856, 10.92], [8.365, -7.958, 10.92], [-0.589, -3.061, 10.92], [2.003, -6.734, 10.92], [4.595, -10.407, 10.92], [-1.619, -5.497, 10.92], [0.973, -9.17, 10.92], [3.565, -12.843, 10.92], [6.156, -16.516, 10.92], [2.151, -3.048, 10.92], [4.743, -6.721, 10.92], [7.335, -10.394, 10.92], [-1.178, -6.122, 8.502], [1.414, -9.795, 8.502], [4.006, -13.468, 8.502], [-4.948, -8.57, 8.502], [2.592, -3.673, 8.502], [5.184, -7.346, 8.502], [7.776, -11.019, 8.502], [1.562, -6.109, 8.502], [4.154, -9.782, 8.502], [6.746, -13.455, 8.502], [-2.208, -8.558, 8.502], [0.384, -12.231, 8.502], [7.924, -7.333, 8.502], [-1.03, -2.436, 8.502], [9.072, -12.856, 7.0], [0.118, -7.958, 7.0], [2.71, -11.631, 7.0], [5.302, -15.304, 7.0], [1.296, -1.836, 7.0], [3.888, -5.51, 7.0], [6.48, -9.183, 7.0], [0.266, -4.272, 7.0], [2.858, -7.945, 7.0], [5.45, -11.618, 7.0], [-3.504, -6.721, 7.0], [-0.912, -10.394, 7.0], [6.628, -5.497, 7.0], [9.22, -9.17, 7.0]]}, "structure_after_dft": {"cell_A": [[-4.948, -8.57, 0.0], [11.546, -8.57, 0.0], [0.0, 0.0, 29.762]], "symbols": ["W", "Se", "Se", "W", "Se", "Se", "W", "Se", "Se", "W", "Se", "Se", "W", "Se", "Se", "W", "Se", "Se", "W", "Se", "Se", "W", "Se", "Se", "W", "Se", "Se", "W", "Se", "Se", "W", "Se", "Se", "W", "Se", "Se", "W", "Se", "Se", "W", "Se", "Se", "W", "Se", "Se", "Ga", "Ga", "Ga", "Ga", "Ga", "Ga", "Ga", "Ga", "Ga", "Ga", "Ga", "Ga", "Ga", "Ga", "Ga", "Ga", "Ga", "Ga", "Ga", "Ga", "Ga", "Ga", "Ga", "Ga", "Ga", "Ga", "Ga", "Ga", "Ga", "Ga", "Ga", "Ga", "Ga", "Ga", "Ga", "Ga", "Ga", "Ga", "Ga", "Ga", "Ga", "Ga", "Ga", "Ga", "Ga", "Ga", "Ga", "Ga", "Ga", "Ga", "Ga", "Ga", "Ga", "Ga", "Ga", "Ga", "Ga", "Ga", "Ga", "Ga", "Ga", "Ga", "Ga", "Ga", "Ga", "Ga", "Ga", "Ga", "Ga", "Ga", "Ga", "Ga", "Ga", "Ga", "Ga", "Ga", "Ga", "Ga", "Ga", "Ga", "Ga", "Ga", "Ga", "Ga"], "positions_A": [[1.367, -12.78, 20.918], [1.37, -10.863, 22.574], [1.376, -10.87, 19.256], [-0.276, -9.911, 20.898], [-0.284, -8.005, 22.566], [-0.255, -8.009, 19.224], [-1.916, -7.051, 20.883], [-1.934, -5.146, 22.542], [-1.918, -5.163, 19.193], [6.322, -15.628, 20.872], [6.326, -13.722, 22.535], [6.312, -13.72, 19.206], [4.663, -12.768, 20.886], [4.68, -10.871, 22.56], [4.655, -10.854, 19.217], [3.026, -9.908, 20.909], [3.02, -8.011, 22.588], [3.026, -7.999, 19.239], [1.378, -7.052, 20.914], [1.362, -5.137, 22.565], [1.388, -5.158, 19.244], [-0.284, -4.202, 20.878], [-0.283, -2.287, 22.527], [-0.274, -2.303, 19.193], [7.969, -12.772, 20.864], [7.98, -10.868, 22.527], [7.959, -10.86, 19.194], [6.317, -9.915, 20.884], [6.335, -8.019, 22.567], [6.314, -7.994, 19.245], [4.67, -7.056, 20.927], [4.667, -5.148, 22.587], [4.675, -5.159, 19.238], [3.029, -4.196, 20.906], [3.011, -2.283, 22.556], [3.037, -2.302, 19.209], [1.376, -1.342, 20.864], [1.372, 0.561, 22.536], [1.386, 0.563, 19.207], [9.621, -9.906, 20.853], [9.632, -8.017, 22.54], [9.614, -7.995, 19.19], [7.978, -7.053, 20.895], [7.981, -5.156, 22.566], [7.954, -5.148, 19.22], [0.078, -0.019, 16.491], [2.741, -3.803, 15.89], [5.134, -7.398, 16.482], [7.817, -11.153, 15.996], [-1.04, -6.192, 16.328], [1.44, -9.759, 16.454], [4.045, -13.683, 15.71], [-2.085, -8.562, 16.373], [0.392, -12.311, 16.455], [7.88, -7.353, 16.417], [-1.026, -2.302, 15.836], [1.621, -6.156, 16.425], [4.066, -9.766, 16.286], [6.695, -13.497, 16.225], [5.522, -15.531, 14.76], [1.451, -1.768, 14.883], [3.972, -5.738, 14.776], [6.422, -9.147, 14.902], [9.203, -13.031, 14.838], [0.204, -8.004, 14.817], [2.606, -11.627, 14.896], [-3.442, -6.796, 14.929], [-0.78, -10.378, 14.919], [6.528, -5.534, 14.886], [9.046, -9.056, 14.823], [0.318, -4.297, 14.897], [2.778, -7.971, 14.838], [5.328, -11.558, 14.879], [-3.063, -7.346, 12.469], [-0.471, -11.019, 12.469], [7.069, -6.122, 12.469], [9.661, -9.795, 12.469], [0.707, -4.897, 12.469], [3.299, -8.57, 12.469], [5.891, -12.244, 12.469], [-0.323, -7.333, 12.469], [2.269, -11.006, 12.469], [4.86, -14.679, 12.469], [0.855, -1.211, 12.469], [3.447, -4.884, 12.469], [6.039, -8.558, 12.469], [8.63, -12.231, 12.469], [7.187, -14.08, 11.046], [-1.767, -9.183, 11.046], [0.825, -12.856, 11.046], [8.365, -7.958, 11.046], [-0.589, -3.061, 11.046], [2.003, -6.734, 11.046], [4.595, -10.407, 11.046], [-1.619, -5.497, 11.046], [0.973, -9.17, 11.046], [3.565, -12.843, 11.046], [6.156, -16.516, 11.046], [2.151, -3.048, 11.046], [4.743, -6.721, 11.046], [7.335, -10.394, 11.046], [-1.178, -6.122, 8.622], [1.414, -9.795, 8.622], [4.006, -13.468, 8.622], [-4.948, -8.57, 8.622], [2.592, -3.673, 8.622], [5.184, -7.346, 8.622], [7.776, -11.019, 8.622], [1.562, -6.109, 8.622], [4.154, -9.782, 8.622], [6.746, -13.455, 8.622], [-2.208, -8.558, 8.622], [0.384, -12.231, 8.622], [7.924, -7.333, 8.622], [-1.03, -2.436, 8.622], [9.072, -12.856, 7.136], [0.118, -7.958, 7.136], [2.71, -11.631, 7.136], [5.302, -15.304, 7.136], [1.296, -1.836, 7.136], [3.888, -5.51, 7.136], [6.48, -9.183, 7.136], [0.266, -4.272, 7.136], [2.858, -7.945, 7.136], [5.45, -11.618, 7.136], [-3.504, -6.721, 7.136], [-0.912, -10.394, 7.136], [6.628, -5.497, 7.136], [9.22, -9.17, 7.136]]}}, {"contact_thickness": "8 planes", "contact_strains": [0.0251, -0.0158], "area_A2": 141.36, "weight": 0.5, "values": {"electron_barrier_eV": 0.843, "hole_barrier_eV": 0.906, "work_function_of_slab_underside_eV": 4.774, "work_function_of_bare_top_face_eV": 4.659, "vacuum_level_change_on_adding_sheet_eV": -0.303, "rigid_work_of_separation_J_per_m2": 0.404, "spacing_between_outer_planes_A": 3.017}, "largest_force_eV_per_A": 0.031, "structure_from_learned_potential": {"cell_A": [[-4.948, -8.57, 0.0], [11.546, -8.57, 0.0], [0.0, 0.0, 33.51]], "symbols": ["W", "Se", "Se", "W", "Se", "Se", "W", "Se", "Se", "W", "Se", "Se", "W", "Se", "Se", "W", "Se", "Se", "W", "Se", "Se", "W", "Se", "Se", "W", "Se", "Se", "W", "Se", "Se", "W", "Se", "Se", "W", "Se", "Se", "W", "Se", "Se", "W", "Se", "Se", "W", "Se", "Se", "Ga", "Ga", "Ga", "Ga", "Ga", "Ga", "Ga", "Ga", "Ga", "Ga", "Ga", "Ga", "Ga", "Ga", "Ga", "Ga", "Ga", "Ga", "Ga", "Ga", "Ga", "Ga", "Ga", "Ga", "Ga", "Ga", "Ga", "Ga", "Ga", "Ga", "Ga", "Ga", "Ga", "Ga", "Ga", "Ga", "Ga", "Ga", "Ga", "Ga", "Ga", "Ga", "Ga", "Ga", "Ga", "Ga", "Ga", "Ga", "Ga", "Ga", "Ga", "Ga", "Ga", "Ga", "Ga", "Ga", "Ga", "Ga", "Ga", "Ga", "Ga", "Ga", "Ga", "Ga", "Ga", "Ga", "Ga", "Ga", "Ga", "Ga", "Ga", "Ga", "Ga", "Ga", "Ga", "Ga", "Ga", "Ga", "Ga", "Ga", "Ga", "Ga", "Ga", "Ga", "Ga", "Ga", "Ga", "Ga", "Ga", "Ga", "Ga", "Ga", "Ga", "Ga", "Ga", "Ga", "Ga", "Ga", "Ga", "Ga", "Ga", "Ga", "Ga", "Ga", "Ga", "Ga", "Ga", "Ga", "Ga", "Ga", "Ga", "Ga"], "positions_A": [[1.294, -12.767, 24.836], [1.295, -10.855, 26.499], [1.303, -10.859, 23.191], [-0.356, -9.9, 24.827], [-0.353, -7.998, 26.499], [-0.341, -7.998, 23.171], [-1.993, -7.039, 24.826], [-2.006, -5.136, 26.491], [-1.995, -5.143, 23.156], [6.242, -15.615, 24.823], [6.246, -13.709, 26.487], [6.242, -13.711, 23.164], [4.588, -12.757, 24.823], [4.598, -10.859, 26.497], [4.591, -10.85, 23.158], [2.951, -9.898, 24.836], [2.945, -7.998, 26.51], [2.948, -7.994, 23.179], [1.299, -7.044, 24.838], [1.294, -5.133, 26.498], [1.302, -5.139, 23.182], [-0.358, -4.185, 24.825], [-0.354, -2.28, 26.486], [-0.35, -2.288, 23.155], [7.895, -12.758, 24.816], [7.898, -10.857, 26.487], [7.892, -10.849, 23.16], [6.24, -9.907, 24.828], [6.249, -8.003, 26.502], [6.242, -7.995, 23.191], [4.591, -7.044, 24.843], [4.593, -5.138, 26.508], [4.596, -5.146, 23.174], [2.95, -4.183, 24.832], [2.942, -2.278, 26.493], [2.951, -2.287, 23.152], [1.298, -1.332, 24.816], [1.298, 0.575, 26.488], [1.302, 0.577, 23.177], [9.545, -9.9, 24.816], [9.547, -8.001, 26.491], [9.542, -7.992, 23.162], [7.896, -7.04, 24.833], [7.897, -5.14, 26.5], [7.887, -5.141, 23.161], [0.062, -0.028, 20.276], [2.696, -3.824, 19.389], [5.172, -7.365, 20.293], [7.793, -11.063, 19.875], [-1.127, -6.181, 20.003], [1.395, -9.76, 20.251], [4.089, -13.623, 19.364], [-2.113, -8.579, 20.123], [0.363, -12.297, 20.058], [7.961, -7.322, 20.182], [-1.038, -2.288, 19.477], [1.591, -6.128, 20.232], [4.026, -9.663, 19.737], [6.712, -13.471, 19.968], [5.496, -15.527, 18.454], [1.424, -1.702, 18.541], [4.012, -5.757, 18.447], [6.441, -9.039, 18.589], [9.048, -12.968, 18.533], [0.134, -7.923, 18.521], [2.583, -11.615, 18.573], [-3.461, -6.851, 18.591], [-0.78, -10.35, 18.57], [6.573, -5.615, 18.568], [9.036, -9.062, 18.463], [0.226, -4.356, 18.561], [2.683, -7.903, 18.469], [5.427, -11.527, 18.524], [-3.063, -7.346, 16.143], [-0.471, -11.019, 16.143], [7.069, -6.122, 16.143], [9.661, -9.795, 16.143], [0.707, -4.897, 16.143], [3.299, -8.57, 16.143], [5.891, -12.244, 16.143], [-0.323, -7.333, 16.143], [2.269, -11.006, 16.143], [4.86, -14.679, 16.143], [0.855, -1.211, 16.143], [3.447, -4.884, 16.143], [6.039, -8.558, 16.143], [8.63, -12.231, 16.143], [7.187, -14.08, 14.724], [-1.767, -9.183, 14.724], [0.825, -12.856, 14.724], [8.365, -7.958, 14.724], [-0.589, -3.061, 14.724], [2.003, -6.734, 14.724], [4.595, -10.407, 14.724], [-1.619, -5.497, 14.724], [0.973, -9.17, 14.724], [3.565, -12.843, 14.724], [6.156, -16.516, 14.724], [2.151, -3.048, 14.724], [4.743, -6.721, 14.724], [7.335, -10.394, 14.724], [-1.178, -6.122, 12.347], [1.414, -9.795, 12.347], [4.006, -13.468, 12.347], [-4.948, -8.57, 12.347], [2.592, -3.673, 12.347], [5.184, -7.346, 12.347], [7.776, -11.019, 12.347], [1.562, -6.109, 12.347], [4.154, -9.782, 12.347], [6.746, -13.455, 12.347], [-2.208, -8.558, 12.347], [0.384, -12.231, 12.347], [7.924, -7.333, 12.347], [-1.03, -2.436, 12.347], [9.072, -12.856, 10.916], [0.118, -7.958, 10.916], [2.71, -11.631, 10.916], [5.302, -15.304, 10.916], [1.296, -1.836, 10.916], [3.888, -5.51, 10.916], [6.48, -9.183, 10.916], [0.266, -4.272, 10.916], [2.858, -7.945, 10.916], [5.45, -11.618, 10.916], [-3.504, -6.721, 10.916], [-0.912, -10.394, 10.916], [6.628, -5.497, 10.916], [9.22, -9.17, 10.916], [0.707, -4.897, 8.504], [3.299, -8.57, 8.504], [5.891, -12.244, 8.504], [-3.063, -7.346, 8.504], [-0.471, -11.019, 8.504], [7.069, -6.122, 8.504], [9.661, -9.795, 8.504], [3.447, -4.884, 8.504], [6.039, -8.558, 8.504], [8.63, -12.231, 8.504], [-0.323, -7.333, 8.504], [2.269, -11.006, 8.504], [4.86, -14.679, 8.504], [0.855, -1.211, 8.504], [-0.589, -3.061, 7.0], [2.003, -6.734, 7.0], [4.595, -10.407, 7.0], [7.187, -14.08, 7.0], [-1.767, -9.183, 7.0], [0.825, -12.856, 7.0], [8.365, -7.958, 7.0], [2.151, -3.048, 7.0], [4.743, -6.721, 7.0], [7.335, -10.394, 7.0], [-1.619, -5.497, 7.0], [0.973, -9.17, 7.0], [3.565, -12.843, 7.0], [6.156, -16.516, 7.0]]}, "structure_after_dft": {"cell_A": [[-4.948, -8.57, 0.0], [11.546, -8.57, 0.0], [0.0, 0.0, 33.51]], "symbols": ["W", "Se", "Se", "W", "Se", "Se", "W", "Se", "Se", "W", "Se", "Se", "W", "Se", "Se", "W", "Se", "Se", "W", "Se", "Se", "W", "Se", "Se", "W", "Se", "Se", "W", "Se", "Se", "W", "Se", "Se", "W", "Se", "Se", "W", "Se", "Se", "W", "Se", "Se", "W", "Se", "Se", "Ga", "Ga", "Ga", "Ga", "Ga", "Ga", "Ga", "Ga", "Ga", "Ga", "Ga", "Ga", "Ga", "Ga", "Ga", "Ga", "Ga", "Ga", "Ga", "Ga", "Ga", "Ga", "Ga", "Ga", "Ga", "Ga", "Ga", "Ga", "Ga", "Ga", "Ga", "Ga", "Ga", "Ga", "Ga", "Ga", "Ga", "Ga", "Ga", "Ga", "Ga", "Ga", "Ga", "Ga", "Ga", "Ga", "Ga", "Ga", "Ga", "Ga", "Ga", "Ga", "Ga", "Ga", "Ga", "Ga", "Ga", "Ga", "Ga", "Ga", "Ga", "Ga", "Ga", "Ga", "Ga", "Ga", "Ga", "Ga", "Ga", "Ga", "Ga", "Ga", "Ga", "Ga", "Ga", "Ga", "Ga", "Ga", "Ga", "Ga", "Ga", "Ga", "Ga", "Ga", "Ga", "Ga", "Ga", "Ga", "Ga", "Ga", "Ga", "Ga", "Ga", "Ga", "Ga", "Ga", "Ga", "Ga", "Ga", "Ga", "Ga", "Ga", "Ga", "Ga", "Ga", "Ga", "Ga", "Ga", "Ga", "Ga", "Ga", "Ga"], "positions_A": [[1.472, -12.791, 24.697], [1.475, -10.874, 26.352], [1.483, -10.882, 23.037], [-0.17, -9.92, 24.675], [-0.18, -8.016, 26.348], [-0.148, -8.017, 23.004], [-1.811, -7.061, 24.664], [-1.829, -5.155, 26.32], [-1.812, -5.175, 22.972], [6.421, -15.638, 24.659], [6.43, -13.731, 26.316], [6.414, -13.736, 22.983], [4.768, -12.783, 24.665], [4.781, -10.885, 26.34], [4.761, -10.869, 22.997], [3.13, -9.918, 24.687], [3.123, -8.023, 26.37], [3.128, -8.007, 23.021], [1.482, -7.06, 24.698], [1.466, -5.145, 26.348], [1.495, -5.166, 23.027], [-0.177, -4.211, 24.658], [-0.178, -2.298, 26.307], [-0.169, -2.309, 22.973], [8.073, -12.784, 24.64], [8.084, -10.884, 26.309], [8.062, -10.872, 22.974], [6.422, -9.931, 24.669], [6.435, -8.033, 26.353], [6.416, -8.011, 23.034], [4.772, -7.067, 24.709], [4.772, -5.16, 26.37], [4.777, -5.171, 23.019], [3.136, -4.206, 24.69], [3.118, -2.292, 26.336], [3.142, -2.312, 22.989], [1.482, -1.35, 24.646], [1.477, 0.552, 26.321], [1.488, 0.557, 22.996], [9.724, -9.918, 24.636], [9.733, -8.03, 26.328], [9.713, -8.006, 22.98], [8.077, -7.066, 24.683], [8.084, -5.166, 26.348], [8.057, -5.164, 23.0], [0.016, -0.006, 20.336], [2.723, -3.811, 19.479], [5.126, -7.376, 20.298], [7.821, -11.123, 19.684], [-1.049, -6.246, 20.022], [1.446, -9.768, 20.226], [4.053, -13.684, 19.397], [-2.059, -8.609, 20.275], [0.366, -12.302, 20.182], [7.896, -7.342, 20.267], [-1.029, -2.261, 19.424], [1.616, -6.162, 20.193], [4.066, -9.744, 20.033], [6.709, -13.489, 19.95], [5.541, -15.531, 18.493], [1.456, -1.665, 18.632], [4.001, -5.768, 18.504], [6.408, -9.076, 18.647], [9.161, -13.064, 18.576], [0.222, -8.009, 18.536], [2.6, -11.621, 18.629], [-3.431, -6.895, 18.686], [-0.789, -10.344, 18.643], [6.54, -5.552, 18.627], [9.014, -8.991, 18.534], [0.278, -4.307, 18.625], [2.786, -7.977, 18.57], [5.334, -11.527, 18.614], [-3.063, -7.346, 16.214], [-0.471, -11.019, 16.214], [7.069, -6.122, 16.214], [9.661, -9.795, 16.214], [0.707, -4.897, 16.214], [3.299, -8.57, 16.214], [5.891, -12.244, 16.214], [-0.323, -7.333, 16.214], [2.269, -11.006, 16.214], [4.86, -14.679, 16.214], [0.855, -1.211, 16.214], [3.447, -4.884, 16.214], [6.039, -8.558, 16.214], [8.63, -12.231, 16.214], [7.187, -14.08, 14.809], [-1.767, -9.183, 14.809], [0.825, -12.856, 14.809], [8.365, -7.958, 14.809], [-0.589, -3.061, 14.809], [2.003, -6.734, 14.809], [4.595, -10.407, 14.809], [-1.619, -5.497, 14.809], [0.973, -9.17, 14.809], [3.565, -12.843, 14.809], [6.156, -16.516, 14.809], [2.151, -3.048, 14.809], [4.743, -6.721, 14.809], [7.335, -10.394, 14.809], [-1.178, -6.122, 12.422], [1.414, -9.795, 12.422], [4.006, -13.468, 12.422], [-4.948, -8.57, 12.422], [2.592, -3.673, 12.422], [5.184, -7.346, 12.422], [7.776, -11.019, 12.422], [1.562, -6.109, 12.422], [4.154, -9.782, 12.422], [6.746, -13.455, 12.422], [-2.208, -8.558, 12.422], [0.384, -12.231, 12.422], [7.924, -7.333, 12.422], [-1.03, -2.436, 12.422], [9.072, -12.856, 10.994], [0.118, -7.958, 10.994], [2.71, -11.631, 10.994], [5.302, -15.304, 10.994], [1.296, -1.836, 10.994], [3.888, -5.51, 10.994], [6.48, -9.183, 10.994], [0.266, -4.272, 10.994], [2.858, -7.945, 10.994], [5.45, -11.618, 10.994], [-3.504, -6.721, 10.994], [-0.912, -10.394, 10.994], [6.628, -5.497, 10.994], [9.22, -9.17, 10.994], [0.707, -4.897, 8.578], [3.299, -8.57, 8.578], [5.891, -12.244, 8.578], [-3.063, -7.346, 8.578], [-0.471, -11.019, 8.578], [7.069, -6.122, 8.578], [9.661, -9.795, 8.578], [3.447, -4.884, 8.578], [6.039, -8.558, 8.578], [8.63, -12.231, 8.578], [-0.323, -7.333, 8.578], [2.269, -11.006, 8.578], [4.86, -14.679, 8.578], [0.855, -1.211, 8.578], [-0.589, -3.061, 7.061], [2.003, -6.734, 7.061], [4.595, -10.407, 7.061], [7.187, -14.08, 7.061], [-1.767, -9.183, 7.061], [0.825, -12.856, 7.061], [8.365, -7.958, 7.061], [2.151, -3.048, 7.061], [4.743, -6.721, 7.061], [7.335, -10.394, 7.061], [-1.619, -5.497, 7.061], [0.973, -9.17, 7.061], [3.565, -12.843, 7.061], [6.156, -16.516, 7.061]]}}], "notes_on_the_results": {"notes": ["in the first cell, the contact's top atoms have rearranged, by up to 0.50 Å over the learned potential's relaxation and DFT's, while the slab's underside was held flat, so the barriers include any change that this makes in the contact", "in the second cell, the contact's top atoms have rearranged, by up to 0.65 Å over the learned potential's relaxation and DFT's, while the slab's underside was held flat, so the barriers include any change that this makes in the contact"]}, "run_times": ["starting structure from the learned potential PET-MAD, 2 runs (129 to 157 atoms): 127 to 170 s each on 16 vCPUs (AMD EPYC, Intel Xeon).", "r²SCAN+rVV10 relaxation in our DFT code, 2 runs (129 to 157 atoms): 2,097 to 2,127 s each on 60 vCPUs (AMD EPYC).", "r²SCAN+rVV10 single point in our DFT code, 2 runs (129 to 157 atoms): 732 to 1,138 s each on 60 vCPUs (AMD EPYC).", "r²SCAN+rVV10 single points on the whole and its two parts in our DFT code, 2 runs (129 to 157 atoms): 503 to 568 s each on 60 vCPUs (AMD EPYC).", "single point in r²SCAN+rVV10, in our DFT code (84 atoms): 379 s on 16 vCPUs (Intel Xeon).", "single point in r²SCAN+rVV10, in our DFT code (112 atoms): 177 s on 32 vCPUs (Intel Xeon)."]}